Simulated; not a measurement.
{"formula": "GdYFe2O6", "space_group": "Pmc2_1", "property": "magnetic ground state among collinear orders", "method": {"name": "r²SCAN+U (U = 2.5 eV on Fe)", "program": "dft", "known_error": "On oxides and halides with a U in our tests, it told rightly whether a magnet has a net moment or is an antiferromagnet in 158 of 184, missed measured ordered moments by 0.3 μB on average, and gave an order to 10 of 11 that really have none. Its competing phases and elements may have used any of our builds. Put on one zero, their energies agreed within 0.13 meV per atom in nine of ten, but about one magnetic run in fifty ended in another state."}, "notes": ["The moments are spins alone, and a site's is that within a sphere whose radius is about 0.4 of its atom's shortest bond.", "In our tests on oxides, the gap in r²SCAN with a U missed measured ones by 0.5 eV on average, and was about as often too wide as too narrow."], "caution": "Some of these results are doubtful; see the notes after them.", "structure": {"cell": {"a": 7.656, "b": 5.315, "c": 5.612}, "sites": [["Gd", "2a", 0, 0.2324, 0], ["Y", "2b", 0.5, 0.2679, 0.1332], ["Fe", "4c", 0.252, 0.2493, 0.5657], ["O", "2a", 0, 0.3539, 0.5997], ["O", "2b", 0.5, 0.1375, 0.5241], ["O", "4c", 0.197, 0.056, 0.2619], ["O", "4c", 0.3087, 0.4449, 0.8682]], "relaxed_in": "r²SCAN+U (U = 2.5 eV on Fe)", "starting_structure": "a calculated one from the Materials Project"}, "values": {"magnetic_order": "antiferromagnetic", "kind_of_order_is_decided_in_this_method": false, "net_moment_μB_per_formula_unit": 0.0, "site_moments_μB": {"Gd": [6.85, -6.85], "Fe": [3.93, -3.93]}, "list_of_orders": [{"order": "the ground state's order (spins opposed in all of the Fe–Fe pairs at 3.81 Å, all at 3.87 Å, all of the Gd–Gd pairs at 3.75 Å and half of the Fe–Gd pairs at 3.12 Å)", "energy_meV_per_magnetic_atom": -140}, {"order": "spins opposed in all of the Fe–Fe pairs at 3.81 Å, all at 3.87 Å, none of the Gd–Gd pairs at 3.75 Å and half of the Fe–Gd pairs at 3.12 Å", "energy_meV_per_magnetic_atom": -140}, {"order": "spins opposed in all of the Fe–Fe pairs at 3.81 Å, 4/5 at 3.87 Å, all of the Gd–Gd pairs at 3.75 Å and all of the Fe–Gd pairs at 3.12 Å", "energy_meV_per_magnetic_atom": -122}, {"order": "Fe opposed to Gd (spins opposed in none of the Fe–Fe pairs at 3.81 Å, none at 3.87 Å, none of the Gd–Gd pairs at 3.75 Å and all of the Fe–Gd pairs at 3.12 Å)", "energy_meV_per_magnetic_atom": -9.3}, {"order": "parallel spins", "energy_meV_per_magnetic_atom": 0}]}, "ground_state": {"method": "r²SCAN+U", "program": "dft", "energy_above_hull_meV_per_atom": 1}, "notes_on_the_results": {"notes": ["By their coarse meshes of k-points, the list's energies can be several meV off.", "The magnetic order is undecided, since the lowest states are too close to rank with confidence. One of them has a net moment of 7.0 μB per formula unit, and the values are for another. Fe spins are opposed in all of the Fe–Fe pairs at 3.80 Å and in all at 3.86 Å. Gd spins are opposed in all of the Gd–Gd pairs at 3.74 Å and in all at 4.00 Å. The spins form (110) layers 1.0 to 1.2 Å apart, two up and two down. The pairs of Fe spins that O bridges at over 140° are Fe–O–Fe at 3.80 Å (143°) and 3.86 Å (146°), all opposed.", "This is the lowest state found from 29 collinear starts. The list's distances and energies, per Gd or Fe atom, are from rougher runs with fewer k-points, on the structure relaxed from parallel spins. With the two compared states relaxed and with the full k-points, this state lies 144 meV per Gd or Fe atom below parallel spins. The list leaves out further states, from −121 up."]}}